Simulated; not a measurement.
{"formula": "K3MoO(SH)S3", "space_group": "Pmn2_1", "property": "refractive index and optical absorption", "method": {"name": "r²SCAN+rVV10 by independent particles, moved to HSE06's gap, without excitons, local fields, phonons or spin–orbit coupling", "program": "dft", "known_error": "In our tests on 54 crystals with direct gaps over 1.2 eV, it missed the refractive index measured below the gap by 3% on average, while Abbe numbers were about a quarter too high, and absorption near the edge was often only half the measured."}, "notes": ["The onsets share the error of HSE06's gap. In our tests on 25 oxides of early transition metals to which it gave 2 to 4 eV, HSE06 missed the measured gap, mostly an edge of absorption, by 0.4 eV on average, and was usually too wide.", "Coordinates of k are in the reciprocal axes of the conventional cell.", "The remaining notes are on the crystal's structure and ground state.", "The gap in r²SCAN+rVV10 is typically 20 to 30% too narrow, by our tests."], "structure": {"cell": {"a": 9.506, "b": 6.329, "c": 8.021}, "sites": [["K", "2a", 0, 0.0014, 0], ["K", "4b", 0.229, 0.6087, 0.2578], ["Mo", "2a", 0, 0.9964, 0.5101], ["O", "2a", 0, 0.8694, 0.3184], ["H", "2a", 0, 0.593, 0.8258], ["S", "2a", 0, 0.3423, 0.4796], ["S", "2a", 0, 0.4985, 0.9764], ["S", "4b", 0.1883, 0.8993, 0.6515]], "relaxed_in": "r²SCAN+rVV10", "starting_structure": "a calculated one from the Materials Project"}, "values": {"refractive_index_at_long_wavelengths": 2.07, "electronic_permittivity": 4.28, "refractive_index_at_589_nm": 2.22, "refractive_index_at_589_nm_by_polarisation": {"along a": 2.3, "along b": 2.28, "along c": 2.07}, "birefringence_at_long_wavelengths": 0.153, "birefringence_at_589_nm": 0.236, "abbe_number": 7.5, "onset_of_direct_absorption_at_1_per_μm_eV": 2.94, "onset_above_band_gap_eV": 0.15, "onset_of_direct_absorption_at_10_per_μm_eV": 3.16, "direct_absorption_at_589_nm_per_μm": 0, "efficiency_of_an_ideal_solar_cell_0.5_μm_thick_by_direct_absorption_percent": 5.5}, "ground_state": {"method": "r²SCAN+rVV10", "program": "dft", "energy_above_hull_meV_per_atom": 0, "magnetic_order": "none"}, "notes_on_the_results": {"notes": ["Every transition is moved up by 0.69 eV, which makes the least direct gap 2.79 eV, as in HSE06. That is also its band gap.", "The transition across r²SCAN+rVV10's least direct gap, at the zone-boundary point k = (0, 0.5, 0), is weak: its Kane energy 2|p|²/m is 0.03 eV, as a mean over polarisations (0.00 along a, 0.09 along b and 0.00 along c). The first transition at that point whose mean Kane energy is 1 eV or more lies 0.49 eV higher.", "The polarisations' onsets lie close together: their spread, from where one reaches 1 per μm to where all do, is 0.06 eV.", "Up to 10 eV, the mean ε₂, smoothed, has 6 peaks, of which the lowest in energy and the most prominent are 4.9 at 3.6 eV, 4.3 at 5.8 eV, 5.9 at 6.9 eV and 4.4 at 9.3 eV.", "Sunlight (AM1.5G) offers 3.1 mA/cm² above the band gap of 2.79 eV, of which a film 500 nm thick on a mirror, with no reflection at its front, absorbs 2.4. With only the radiative loss of a perfect absorber with that gap, a film's efficiency would be 5.5%."]}, "run_times": {"this_property": ["HSE06 single point with band energies (20 atoms, 24 k-points, bands at 4 k-points): 43 s on 16 vCPUs (AMD EPYC).", "r²SCAN+rVV10 single point with independent-particle optics, 2 runs (20 atoms, 54 k-points): 63 s (1 k-point for the optics, 45 empty bands) and 13 min (99 empty bands) on 4 vCPUs (AMD EPYC).", "Together these used 66 vCPU-minutes."]}}